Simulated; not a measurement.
{"formula": "Ba2RuH6", "space_group": "Fm-3m", "property": "dielectric response", "method": {"name": "r²SCAN perturbation theory, at 0 K", "program": "dft", "known_error": "In our tests against measurements, in r²SCAN, electronic permittivities under 5, in transition metals' compounds, were typically 10% off (4 crystals), and static ones under 20 were 4% off (85, mostly measured at room temperature)."}, "notes": ["The indices and the reflectance, at normal incidence, hold well below the gap and above the vibrations, and the polarisability is by Clausius and Mossotti's relation.", "Tensors have x along a and y in the plane of a and b, and a Born tensor is that of the atom at its site's listed position, with a row for each direction of the field.", "The listed frequencies are harmonic, at Γ and transverse, with each degenerate set given once. Stability away from Γ wasn't calculated.", "The remaining notes are on the crystal's structure and ground state.", "The gap in r²SCAN is typically 20 to 30% too narrow, by our tests."], "structure": {"cell": {"a": 8.031}, "sites": [["Ba", "8c", 0.25, 0.25, 0.25], ["Ru", "4a", 0, 0, 0], ["H", "24e", 0.2151, 0, 0]], "relaxed_in": "r²SCAN", "starting_structure": "a calculated one from the Materials Project"}, "values": {"static_permittivity": 10.7, "electronic_permittivity": 4.15, "ionic_permittivity": 6.53, "refractive_index": 2.04, "principal_refractive_indices": [2.037, 2.037, 2.037], "birefringence": 0.0, "reflectance_below_the_gap": 0.117, "electronic_polarisability_Å3_per_formula_unit": 15.8, "static_permittivity_tensor": [[10.7, 0, 0], [0, 10.7, 0], [0, 0, 10.7]], "electronic_permittivity_tensor": [[4.15, 0, 0], [0, 4.15, 0], [0, 0, 4.15]], "born_charges_e": [{"site": "Ba", "mean": 2.44}, {"site": "Ru", "mean": -2.24}, {"site": "H", "mean": -0.44, "tensor": [[-1.01, 0, 0], [0, -0.16, 0], [0, 0, -0.16]]}], "infrared_active_frequencies_cm-1": [132, 841, 1405], "permittivity_that_each_adds": [6.13, 0.03, 0.37], "other_optical_frequencies_cm-1": [100, 510, 781, 805, 1691, 1723], "highest_polar_longitudinal_frequency_cm-1": 1467}, "ground_state": {"method": "r²SCAN", "program": "dft", "energy_above_hull_meV_per_atom": 0, "magnetic_order": "none"}, "notes_on_the_results": {"notes": ["Of the 6.53 that the ions add to the mean permittivity, 6.13 comes from the vibration at 132 cm⁻¹ (kinetic energy 70% Ru and 28% Ba). The polar vibrations' mean frequency, weighted by what each adds and taken over inverse squares, is 136 cm⁻¹.", "The lowest optical vibration's kinetic energy is 100% Ba, and the highest one's 100% H.", "The structure's symmetry forbids piezoelectricity."]}, "run_times": {"this_property": ["r²SCAN DFPT Γ-point phonons, permittivity and Born charges with their ground state (9 atoms, 5×5×5 k-mesh, further k-points of its own for the field's response): 18 s on 16 vCPUs (Intel Xeon)."]}}